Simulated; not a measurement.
{"material": "amorphous SiO₂/largely crystalline HfO₂ with an oxide layer of 75% B and 25% Zr", "family": "dipole layers between amorphous silica and largely crystalline hafnia", "design": {"dopant": "B", "codopant": "Zr", "share": 25}, "added_cations_1e14_per_cm2": {"B": 5.44, "Zr": 1.81}, "method": "Learned potentials made this structure. NEP89 quenched the two films, and PET-MAD relaxed them, and then, with every mass set to 25 u, melted the middle of the stack at 5000 K, held it at 3200 K for 4.5 ps, cooled it to 1400 K in 9 ps and then to 100 K, and relaxed it. r²SCAN at 500 eV (PAW, Γ point, dipole correction) then relaxed it for up to 12 steps, towards 0.12 eV/Å. Atoms tagged 0 stayed where the potentials put them, and those tagged 2 moved as one body. The undoped stacks' and crystalline oxides' values were calculated beforehand in the DFT code, with the same PAW files. A threshold shift is the vacuum step of a blank, which is the same stack with a layer of HfO₂, less this stack's.", "check_against_measurements": "This method missed its check: for six elements, differences between mean shifts were 0.32 V off, where 0.25 was allowed and predicting no change gives 0.44. That supports a large change's direction, and not its size. The other quantities are unchecked. No measured shift was compared for B. No measured shift was compared for Zr.", "limits": "There is no silicon channel, gate metal or fixed charge, and the layer was put at the interface by hand. The potentials have no explicit long-range electrostatics. PET-MAD's energies favour large dipoles more than r²SCAN's do, so it probably exaggerates differences between layers. The slab's free faces can set its gap. The melt's height is fixed by an assumed volume for each oxide, which the added thickness mostly repeats.", "note": "This is one small glass. Its step scatters from glass to glass by 0.6 to 1.2 V, depending on the layer, so only the mean of many is a prediction. A state's shares are as the DFT code divides it among the atoms, and another division would give other shares.", "zero_of_the_shifts": "The blank only adds HfO₂ to HfO₂, which should shift nothing, yet its vacuum step lies 0.26 ± 0.05 V from that of the stack with no layer, for an unknown cause. So the zero of these shifts is unsure by about that much, and those from the blank were mostly more negative than the measured ones. This layer's mean shift is negative from the blank and positive from the stack with no layer, so the calculation doesn't show which way it moves a threshold.", "threshold_shift_of_all_cells_V": {"mean": -0.006, "standard_error": 0.083, "cells": 126, "mean_from_the_stack_with_no_layer": 0.252}, "r2SCAN": {"vacuum_step_hafnia_less_silica_eV": -1.038, "slab_gap_eV": 4.41, "highest_filled_state_shares": {"O": 0.96, "Si": 0.0, "Hf": 0.04, "B": 0.0, "Zr": 0.0}, "lowest_empty_state_shares": {"O": 0.39, "Si": 0.0, "Hf": 0.6, "B": 0.0, "Zr": 0.0}, "threshold_shift_V": -0.507, "largest_force_left_eV_per_angstrom": 0.097, "dopants": {"B": {"effective_coordination_number": 3.15, "oxygen_bond_angstrom": 1.388, "share_of_its_oxygens_on_Si": 0.44, "share_of_its_oxygens_on_Hf": 0.44}, "Zr": {"effective_coordination_number": 4.7, "oxygen_bond_angstrom": 2.059, "share_of_its_oxygens_on_Si": 0.27, "share_of_its_oxygens_on_Hf": 0.55}}, "Si_O_Si_bridges": 41, "oxygens_on_one_Si": 14, "O_O_bonds": 0}, "structure_from_the_learned_potentials": {"cell_angstrom": [10.5, 10.5, 29.0], "elements": "O Si Si Si O O O Si O O O O O O O Si O O Si Si O O Si O O Si O O Si O Si O Si O Si O O O Si O O O O O Si Si O O O Si O O O O Si O O Si O O O O O Si O Si O Si Si Si O O O O O Hf O Hf O O Hf Hf Hf Hf Hf O O O Hf O O O O Hf O Hf O O O O O O O O O O O O O Hf O Hf Hf O Hf Hf O O O O Hf Hf O O O Hf O O Hf O Hf Hf Hf O O O Hf O O O O Hf O O O B B O O O O O Zr B O B O B O B O O O Zr O", "tags": "111010100110101011000100100011101000011111101111011010101000010100111010111121111111212121222221221212221222122122211111211122211122221122122121111111111111111111111", "positions_angstrom": [[8.914, 9.225, 13.446], [5.383, 9.383, 9.985], [10.263, 5.29, 14.981], [6.634, 8.382, 7.645], [3.18, 6.782, 15.128], [3.826, 2.789, 8.96], [5.657, 9.284, 11.568], [9.465, 2.589, 8.413], [0.504, 2.255, 7.949], [6.909, 4.966, 14.037], [1.764, 7.882, 9.98], [0.215, 10.23, 7.907], [0.982, 9.015, 12.989], [9.564, 5.928, 6.226], [4.907, 0.358, 9.572], [0.152, 10.073, 6.271], [0.511, 3.281, 11.672], [6.22, 2.518, 10.103], [8.408, 1.641, 5.976], [4.251, 2.934, 7.42], [5.741, 6.997, 7.647], [2.144, 0.718, 13.617], [5.97, 5.375, 7.568], [7.142, 5.053, 6.504], [7.674, 4.227, 11.569], [5.689, 0.572, 6.238], [8.088, 7.968, 7.102], [10.138, 7.206, 8.536], [0.046, 1.843, 11.024], [6.292, 2.548, 12.995], [6.44, 4.085, 10.482], [8.391, 1.663, 7.611], [4.855, 3.027, 12.453], [6.766, 9.087, 9.087], [2.854, 0.858, 6.284], [1.548, 0.157, 5.612], [4.211, 0.313, 5.568], [1.232, 1.116, 10.126], [0.198, 7.391, 10.073], [8.611, 2.966, 13.984], [5.115, 4.379, 11.481], [4.823, 7.032, 12.757], [2.228, 5.352, 12.045], [4.683, 4.481, 7.121], [5.166, 8.577, 12.947], [10.059, 9.481, 12.322], [6.622, 6.527, 15.808], [9.351, 2.247, 9.988], [3.076, 2.492, 6.359], [4.724, 1.876, 9.991], [0.073, 5.912, 10.779], [6.43, 4.784, 9.004], [9.897, 8.522, 10.988], [9.149, 4.119, 8.017], [7.471, 3.68, 13.151], [2.651, 0.53, 7.894], [10.456, 5.289, 13.362], [9.586, 7.378, 7.003], [9.504, 0.503, 5.578], [8.792, 3.213, 5.577], [6.974, 1.133, 5.388], [4.097, 1.955, 11.51], [6.045, 9.573, 6.732], [2.4, 9.792, 12.869], [5.433, 1.809, 7.275], [8.686, 4.574, 6.523], [10.059, 0.593, 11.958], [7.764, 9.412, 14.572], [0.663, 4.919, 11.948], [1.196, 0.878, 8.528], [3.742, 9.196, 13.647], [10.424, 8.464, 6.105], [8.62, 2.62, 19.973], [7.621, 2.216, 17.12], [9.988, 5.34, 18.389], [6.507, 6.199, 19.361], [10.214, 1.257, 21.797], [3.434, 3.974, 19.542], [6.705, 7.712, 17.861], [8.12, 7.586, 19.967], [3.087, 8.91, 19.423], [10.37, 3.695, 19.39], [10.303, 9.258, 19.464], [6.894, 9.287, 19.47], [6.714, 5.036, 23.186], [1.398, 7.724, 19.894], [4.965, 8.988, 23.55], [4.989, 2.357, 16.015], [4.965, 7.62, 22.08], [10.338, 3.857, 15.684], [3.21, 3.786, 21.6], [6.714, 6.504, 21.791], [10.217, 3.785, 21.603], [10.213, 5.034, 23.189], [3.212, 1.256, 21.795], [6.092, 0.826, 16.472], [4.961, 3.739, 23.55], [1.466, 8.985, 23.552], [2.297, 4.683, 14.75], [10.213, 6.504, 21.796], [5.036, 2.645, 19.939], [1.466, 3.738, 23.562], [1.463, 0.927, 23.612], [8.464, 0.931, 23.611], [2.817, 9.621, 11.303], [8.46, 6.183, 23.609], [6.721, 3.783, 21.603], [4.965, 0.929, 23.604], [1.67, 4.973, 19.558], [4.964, 2.37, 22.079], [6.721, 9.033, 21.597], [1.662, 1.254, 18.24], [1.463, 7.619, 22.077], [1.463, 6.181, 23.61], [8.464, 7.622, 22.078], [1.186, 6.308, 18.126], [4.683, 5.502, 19.512], [8.601, 10.206, 19.602], [1.405, 9.149, 15.906], [5.082, 9.656, 16.13], [10.214, 10.282, 23.183], [3.599, 5.588, 13.373], [1.464, 10.317, 19.766], [8.79, 5.929, 15.218], [3.216, 6.505, 21.795], [6.716, 10.285, 23.182], [10.216, 9.034, 21.596], [6.219, 0.474, 18.495], [6.911, 2.61, 19.024], [2.991, 7.633, 17.836], [1.463, 2.372, 22.086], [8.466, 2.374, 22.084], [3.213, 10.281, 23.182], [8.469, 3.739, 23.561], [1.54, 2.472, 19.956], [0.079, 8.114, 17.697], [3.213, 5.034, 23.187], [6.717, 1.256, 21.792], [6.389, 8.869, 13.929], [4.966, 6.181, 23.612], [8.467, 8.988, 23.553], [3.228, 3.223, 15.961], [3.213, 9.033, 21.595], [0.153, 10.372, 17.551], [3.092, 2.765, 17.924], [7.098, 7.603, 16.536], [2.249, 5.762, 15.695], [7.09, 4.546, 18.63], [7.92, 8.546, 15.972], [3.136, 10.215, 17.895], [0.053, 0.971, 14.839], [5.055, 8.205, 19.92], [3.358, 8.716, 16.182], [7.459, 5.785, 14.992], [2.086, 1.599, 15.836], [2.856, 8.629, 10.32], [7.647, 0.437, 15.146], [0.534, 9.2, 16.937], [4.064, 8.432, 9.679], [1.386, 1.046, 14.752], [4.068, 3.612, 13.714], [0.844, 6.247, 15.831], [0.018, 2.427, 17.827], [9.27, 2.208, 15.775], [2.623, 5.146, 16.972]]}, "structure_after_r2SCAN": {"cell_angstrom": [10.5, 10.5, 29.0], "elements": "O Si Si Si O O O Si O O O O O O O Si O O Si Si O O Si O O Si O O Si O Si O Si O Si O O O Si O O O O O Si Si O O O Si O O O O Si O O Si O O O O O Si O Si O Si Si Si O O O O O Hf O Hf O O Hf Hf Hf Hf Hf O O O Hf O O O O Hf O Hf O O O O O O O O O O O O O Hf O Hf Hf O Hf Hf O O O O Hf Hf O O O Hf O O Hf O Hf Hf Hf O O O Hf O O O O Hf O O O B B O O O O O Zr B O B O B O B O O O Zr O", "tags": "111010100110101011000100100011101000011111101111011010101000010100111010111121111111212121222221221212221222122122211111211122211122221122122121111111111111111111111", "positions_angstrom": [[9.022, 9.064, 13.298], [5.379, 9.391, 9.917], [10.424, 5.237, 14.793], [6.634, 8.382, 7.645], [3.364, 6.702, 14.833], [3.826, 2.789, 8.96], [5.665, 9.386, 11.493], [9.465, 2.589, 8.413], [0.504, 2.255, 7.949], [7.035, 4.846, 13.9], [1.854, 7.773, 9.874], [0.215, 10.23, 7.907], [1.09, 8.952, 12.86], [9.564, 5.928, 6.226], [4.88, 0.333, 9.435], [0.152, 10.073, 6.271], [0.577, 3.22, 11.618], [6.247, 2.479, 10.019], [8.408, 1.641, 5.976], [4.251, 2.934, 7.42], [5.741, 6.997, 7.647], [2.263, 0.691, 13.367], [5.97, 5.375, 7.568], [7.142, 5.053, 6.504], [7.761, 4.168, 11.447], [5.689, 0.572, 6.238], [8.088, 7.968, 7.102], [10.138, 7.206, 8.536], [0.071, 1.796, 11.0], [6.462, 2.424, 12.869], [6.493, 4.033, 10.428], [8.391, 1.663, 7.611], [5.001, 2.872, 12.398], [6.766, 9.087, 9.087], [2.854, 0.858, 6.284], [1.548, 0.157, 5.612], [4.211, 0.313, 5.568], [1.27, 1.09, 10.114], [0.284, 7.326, 10.012], [8.814, 2.897, 13.781], [5.192, 4.291, 11.481], [4.883, 6.996, 12.45], [2.371, 5.22, 11.806], [4.683, 4.481, 7.121], [5.242, 8.51, 12.781], [10.159, 9.413, 12.218], [6.757, 6.438, 15.606], [9.367, 2.214, 9.978], [3.076, 2.492, 6.359], [4.752, 1.833, 9.919], [0.168, 5.828, 10.648], [6.43, 4.784, 9.004], [9.999, 8.469, 10.889], [9.149, 4.119, 8.017], [7.624, 3.581, 13.014], [2.651, 0.53, 7.894], [10.595, 5.31, 13.184], [9.586, 7.378, 7.003], [9.504, 0.503, 5.578], [8.792, 3.213, 5.577], [6.974, 1.133, 5.388], [4.194, 1.845, 11.46], [6.045, 9.573, 6.732], [2.49, 9.736, 12.702], [5.433, 1.809, 7.275], [8.686, 4.574, 6.523], [10.086, 0.524, 11.891], [7.852, 9.296, 14.373], [0.787, 4.851, 11.801], [1.196, 0.878, 8.528], [3.829, 9.132, 13.494], [10.424, 8.464, 6.105], [8.807, 2.564, 19.662], [7.804, 2.124, 16.855], [10.174, 5.266, 18.084], [6.695, 6.105, 19.094], [10.408, 1.186, 21.478], [3.622, 3.9, 19.238], [6.844, 7.632, 17.628], [8.339, 7.519, 19.662], [3.274, 8.837, 19.11], [10.56, 3.628, 19.09], [10.472, 9.178, 19.149], [7.076, 9.209, 19.173], [6.908, 4.965, 22.866], [1.579, 7.644, 19.581], [5.159, 8.917, 23.231], [5.155, 2.302, 15.833], [5.159, 7.549, 21.76], [10.558, 3.792, 15.457], [3.403, 3.714, 21.28], [6.907, 6.433, 21.472], [10.411, 3.714, 21.283], [10.407, 4.963, 22.869], [3.406, 1.185, 21.475], [6.243, 0.763, 16.232], [5.155, 3.668, 23.231], [1.66, 8.914, 23.232], [2.427, 4.63, 14.458], [10.407, 6.433, 21.476], [5.214, 2.576, 19.63], [1.66, 3.667, 23.243], [1.657, 0.856, 23.293], [8.657, 0.86, 23.292], [2.873, 9.565, 11.139], [8.654, 6.112, 23.29], [6.915, 3.712, 21.283], [5.159, 0.858, 23.285], [1.855, 4.892, 19.251], [5.158, 2.299, 21.759], [6.915, 8.962, 21.277], [1.845, 1.17, 17.944], [1.657, 7.548, 21.758], [1.656, 6.11, 23.29], [8.658, 7.55, 21.758], [1.375, 6.242, 17.837], [4.874, 5.428, 19.22], [8.783, 10.137, 19.261], [1.607, 9.094, 15.615], [5.268, 9.578, 15.866], [10.408, 10.21, 22.863], [3.774, 5.461, 13.095], [1.641, 10.233, 19.46], [8.932, 5.819, 15.06], [3.409, 6.434, 21.476], [6.91, 10.214, 22.862], [10.41, 8.963, 21.276], [6.384, 0.404, 18.244], [7.091, 2.542, 18.742], [3.186, 7.556, 17.542], [1.657, 2.301, 21.767], [8.66, 2.303, 21.765], [3.407, 10.21, 22.862], [8.663, 3.668, 23.242], [1.713, 2.39, 19.652], [0.267, 8.043, 17.383], [3.406, 4.963, 22.867], [6.911, 1.185, 21.472], [6.507, 8.663, 13.734], [5.159, 6.11, 23.293], [8.661, 8.917, 23.233], [3.392, 3.183, 15.698], [3.407, 8.962, 21.275], [0.326, 10.303, 17.242], [3.245, 2.688, 17.649], [7.237, 7.517, 16.316], [2.431, 5.702, 15.404], [7.264, 4.473, 18.317], [8.06, 8.459, 15.773], [3.323, 10.144, 17.594], [0.197, 0.883, 14.617], [5.23, 8.13, 19.627], [3.547, 8.631, 15.888], [7.605, 5.678, 14.828], [2.239, 1.559, 15.574], [2.922, 8.545, 10.195], [7.732, 0.332, 14.872], [0.717, 9.133, 16.629], [4.139, 8.366, 9.577], [1.522, 1.002, 14.515], [4.221, 3.471, 13.64], [1.031, 6.203, 15.587], [0.188, 2.345, 17.539], [9.482, 2.149, 15.592], [2.825, 5.083, 16.68]]}, "run_times": ["melt and quench of 2 cells with the learned potential PET-MAD, 64 runs (165 atoms): 2,003 to 8,393 s each on 4 vCPUs (AMD EPYC, Intel Xeon).", "r²SCAN relaxation, 128 runs (165 atoms): 113 to 844 s each on 16 vCPUs (AMD EPYC, Intel Xeon).", "HSE06 single point, 4 runs (165 atoms): 447 to 680 s each on 16 vCPUs (AMD EPYC, Intel Xeon)."]}